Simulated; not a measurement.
{"formula": "NbVZn4", "space_group": "F-43m", "property": "Bader charges", "method": {"name": "r²SCAN, with Bader's analysis of the density", "program": "our DFT code", "known_error": "In our tests on over 100 crystals, our DFT code's and VASP's mean charges of an element differed by 0.01 e in the median, and by about 0.3 e at most, in perchlorates, where our DFT code's match a calculation with all the electrons."}, "notes": ["A Bader charge is not an oxidation state: in a salt it's usually smaller, and in an alloy it also counts how the atoms share the space.", "Our own script averages the atoms' charges, and gives any maximum of the density on a bond between two like atoms of a non-metal or metalloid to those atoms.", "Electrons between the atoms, as in an electride, count as an atom's unless the density has a maximum there.", "The remaining notes are on the crystal's structure and ground state.", "r²SCAN can give a metal moments that are too large, or that the real one lacks, and can choose the wrong order."], "structure": {"cell": {"a": 6.994}, "sites": [["Nb", "4a", 0, 0, 0], ["V", "4c", 0.25, 0.25, 0.25], ["Zn", "16e", 0.6247, 0.6247, 0.6247]], "relaxed_in": "r²SCAN", "starting_structure": "a calculated one from the Alexandria database"}, "values": {"mean_charges_e": {"Nb": 0.68, "V": 0.75, "Zn": -0.36}, "mean_basin_volumes_Å3": {"Nb": 17.0, "V": 13.0, "Zn": 13.9}}, "ground_state": {"method": "r²SCAN", "program": "our DFT code", "energy_above_hull_meV_per_atom": 60, "magnetic_order": "ferrimagnetic"}, "run_times": {"this_property": ["Our DFT code, r²SCAN single point with Bader charges (6 atoms, 1,024 k-points, spin-polarised): 50 s on 4 vCPUs (AMD EPYC)."]}}